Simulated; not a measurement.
{"formula": "(C6H8N2)(C6I2F4)", "space_group": "P-1", "property": "effective masses", "method": {"name": "r²SCAN+rVV10 without spin–orbit coupling or phonons, as the bare bands' conductivity masses, averaged over each edge's carriers at 300 K", "program": "The DFT code and BoltzTraP2 26.3.1"}, "notes": ["A carrier's mass is the harmonic mean over directions.", "The distance to the next band is the least at one k-point, among the states within 0.1 eV of the edge.", "A density-of-states mass gives the effective density of states at 300 K, and can lie under the conductivity mass where a band isn't parabolic.", "Spin–orbit coupling on its heavy atoms can change the masses markedly.", "Values are capped at 50 mₑ. A heavier mass is only rough, and the interpolation's noise can make it far too light.", "Coordinates of k are in the reciprocal axes of the conventional cell.", "The remaining notes are on the crystal's structure and ground state.", "In a crystal of molecules, the gap in r²SCAN+rVV10 was typically 35 to 45% narrower than by G₀W₀ in our tests."], "structure": {"cell": {"a": 5.631, "b": 6.224, "c": 10.227, "alpha": 85.41, "beta": 76.67, "gamma": 77.61}, "sites": [["C", "2i", 0.0625, 0.2841, 0.0427], ["C", "2i", 0.0816, 0.1625, 0.5464], ["C", "2i", 0.1297, 0.9141, 0.3843], ["C", "2i", 0.1745, 0.5971, 0.905], ["C", "2i", 0.1739, 0.3354, 0.6015], ["C", "2i", 0.2337, 0.38, 0.9497], ["H", "2i", 0.0265, 0.4322, 0.6753], ["H", "2i", 0.2352, 0.8449, 0.2891], ["H", "2i", 0.2494, 0.4449, 0.5214], ["H", "2i", 0.3249, 0.2585, 0.6513], ["N", "2i", 0.2097, 0.0739, 0.4296], ["I", "2i", 0.4308, 0.7381, 0.7596], ["F", "2i", 0.1318, 0.0748, 0.0823], ["F", "2i", 0.4602, 0.2577, 0.9039]], "relaxed_in": "r²SCAN+rVV10", "starting_structure": "a measured one from the Crystallography Open Database"}, "values": {"electron_mass_mₑ": 4.3, "electron_masses_by_direction_mₑ": {"at 11° from b": 2.5, "at 15° from the normal to the bc plane": 3.5, "at 3° from the normal to the ab plane": "over 50"}, "electron_density_of_states_mass_mₑ": 4.3, "effective_density_of_conduction_states_at_300_K_per_cm3": 2.3e+20, "conduction_bottom_at": "zone-boundary point k = (0.5, 0, 0.5)", "distance_to_the_next_conduction_band_eV": 0.89, "hole_mass_mₑ": 7.6, "hole_masses_by_direction_mₑ": {"at 13° from [11−1]": 4.6, "at 13° from [011]": 10, "at 24° from [1−10]": 13}, "hole_density_of_states_mass_mₑ": 6.4, "effective_density_of_valence_states_at_300_K_per_cm3": 4e+20, "valence_top_at": "Γ", "distance_to_the_next_valence_band_eV": 0.17}, "ground_state": {"method": "r²SCAN+rVV10", "program": "dft", "energy_above_hull_meV_per_atom": 361, "magnetic_order": "none"}, "notes_on_the_results": {"notes": ["Electrons, whose edge lies at the zone-boundary point k = (0.5, 0, 0.5): 2.53 mₑ at 11° from b, 3.45 at 15° from the normal to the bc plane and 55 at 3° from the normal to the ab plane, with a harmonic mean of 4.26. Their density-of-states mass, with all bands and valleys, is 4.34 mₑ. At the edge's own wavevector, the next band lies 1.07 eV higher. Among the states within 0.1 eV of the edge, that vertical distance falls to about 0.89 eV."], "on_the_method": {"known_error": "We have no test on crystals of molecules or on bands as narrow as its electrons' and holes', whose masses depend strongly on the functional, and whose real carriers often hop as small polarons."}}, "run_times": {"this_property": ["r²SCAN+rVV10 single point with band energies, 4 runs (28 atoms, 32 k-points): from 10 s (bands at 82 k-points) to 32 s (bands at 320 k-points) on 16 vCPUs, summing to 85 s.", "BoltzTraP2, band interpolation and Boltzmann transport (28 atoms, 4 bands, 342 irreducible k-points): 6 s on 4 vCPUs (Intel Xeon).", "Together these used 23 vCPU-minutes."]}}